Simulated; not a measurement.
{"formula": "NbRuSb", "space_group": "F-43m", "property": "core-level shift in X-ray photoemission", "of": {"line": "Ru 3d", "reference": "ruthenium, in space group 194"}, "method": {"name": "r²SCAN without spin–orbit coupling, with a core electron taken out of one atom in a supercell of 24 atoms, and the valence electrons relaxed (ΔSCF). Our own script subtracts the reference crystal's result", "program": "VASP 6.6.1, with our DFT code and pydefect 0.10.1 for a charged supercell's images", "known_error": "In our tests on 31 lines of mostly covalent crystals with a gap and no oxygen or halogen, it missed the measured shifts by 0.3 eV on average, usually too high, and by about 0.9 in diamond, AlN and ZnS, while in ionic oxides most shifts were about 1 eV too high."}, "notes": ["The hole leaves the supercell charged. The screening part includes a correction of +0.13 eV for its periodic images, with the electrons' permittivity of 20.2 that our DFT code gives in r²SCAN.", "Counted from the valence band's top, as the known error's measurements of such crystals are too, a shift tells as much of that top as of the atom's charge. Counted from the Fermi level, as most spectra are, the line would lie higher by up to that top's real distance from the conduction band. The top is r²SCAN's, whose error differs between kinds of state, so a small shift between two crystals with unlike tops may be the functional's.", "If the valence band's top is mainly of the p states of Sb, spin–orbit coupling would raise it, and the shift with it, by tenths of an eV.", "A positive shift is a higher binding energy than the reference's. The initial-state part is from the level's depth in the ground state, and the screening part is positive where the hole is screened less well than in the reference. Satellites, vibrations and surfaces are left out.", "The level's depth is from the crystal's own cell, and the screening part from two runs of the supercell with the same settings, with the hole and without. There the hole's atom is a species of its own, and the others may have softer PAW files.", "The reference was calculated at its measured structure."], "caution": "The crystal's structure or ground state is in some doubt; see the notes after the results.", "values": {"binding_energy_from_the_valence_band_top_eV": 279.27, "binding_energy_shift_eV": -0.73, "initial_state_part_eV": -1.23, "screening_part_eV": 0.5, "counted_from": "the valence band's top", "reference_counted_from": "the Fermi level"}, "structure": {"cell": {"a": 6.162}, "sites": [["Nb", "4a", 0, 0, 0], ["Ru", "4c", 0.25, 0.25, 0.25], ["Sb", "4b", 0.5, 0.5, 0.5]], "relaxed_in": "r²SCAN", "starting_structure": "a calculated one from the Materials Project"}, "ground_state": {"method": "r²SCAN", "program": "our DFT code", "energy_above_hull_meV_per_atom": 0, "magnetic_order": "none"}, "notes_on_the_results": {"notes": ["The remaining notes are on the crystal's structure and ground state.", "Without spin–orbit coupling, a narrow gap in r²SCAN of a compound of Sb, Te, Hg or Tl can be too wide as well as too narrow."]}, "run_times": {"this_property": ["Our DFT code, r²SCAN DFPT permittivity and Born charges with their ground state (3 atoms, 8×8×8 k-mesh, further k-points of its own for the field's response): 17 s on 4 vCPUs (AMD EPYC).", "pydefect, image-charge correction: 2 s on 4 vCPUs (AMD EPYC).", "Its runs, timed or not, include those on its reference."]}}